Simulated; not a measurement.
{"property": "binding of a point defect to a dislocation", "host": "GaP", "host_structure": "zinc-blende", "dislocation": "Lomer edge dislocation", "burgers_vector": "1/2⟨110⟩, 3.86 Å long", "line": "⟨110⟩", "glide_plane": "{001}", "core": "Ga core", "form": "5/7 ring (rings as seen along the line)", "defect": "Si in place of P", "series": ["Substitutes for P, and its vacancy, at the Lomer edge dislocation (Ga core) in GaP, by defect", "Si in place of P at the dislocations of GaP, by dislocation"], "definition": "The defect's energy in the perfect crystal less that at its best place found at the core, each over the same cell without it, so that a positive value means attraction. The defect is defined by the atoms added and removed, and may take any shape. The main value has the Fermi level at the middle of each method's own gap, and on each side the charge that HSE06 makes stable there, among those found. The cores' own bands keep their filling.", "cell": "A periodic cell of 560 atoms, 15.4 Å long along the line, has two straight dislocations of opposite sign. Each lies 19 Å from the nearest other, and the cell was strained to cancel its mean stress, except along the line. The two cores are chemically unlike, and can carry opposite charges, which shifts each one's electrostatic potential. One dislocation takes the defect.", "method": "Plane-wave PAW DFT in our DFT code, at 0 K, with no vibrations or spin–orbit coupling. Every run has a cutoff of 330 eV (the middle of its fade, and below the program's default for many elements) and Gaussian smearing of 0.01 eV. r²SCAN relaxed the structures, at its own lattice. The values in HSE06 and a dielectric-dependent r²SCAN hybrid (10.7% exact exchange, which is 1/ε∞ in r²SCAN) are single points on those. Each supercell's energy follows our DFT code's search for lower electronic states, magnetic ones included. The reference is a perfect supercell of 576 atoms with the same length along the line. Forces are under 0.02 eV/Å, at the k-point (¼, ¼, ¼). Charged cells have Kumagai and Oba's correction, with r²SCAN's static permittivity (a mean of 11.4), and the two cells are aligned by the potential at the atoms farthest from the cores. A charge counts only where our own test finds its carriers bound to the defect, and not spread through the cell or along a core. A carrier that only a hybrid's own relaxation would trap is missed.", "search": "At the core the learned potential PET-MAD made 54 relaxations, from unlike sites and from random leaps. At each charge of the main search another learned potential relaxed 34 starts. DFT relaxed 22 structures: the lowest of those and some sites picked for their strain or bonding, and at other charges its own lowest and some with a bond opened. The perfect crystal was searched likewise, with 3 in DFT.", "known_errors": "This kind of calculation missed its small check against measurements. In Si, r²SCAN binds neutral O 44% and neutral B 90% more strongly than measured, and neutral Au 53% more weakly, though measurements average over sites. A weaker check of sites, mostly against images of nitride alloys, passed with 9 of 10: in eight cases in GaN, AlN and diamond (four from one experiment) r²SCAN puts the solute on the observed side of the core, as its size alone would, and in GaN it picks the dislocation that gathers more Al, but not the one that gathers more Mg. Binding energies in other hosts, and the charge levels, are unchecked. In 15 repeats, a cell with 1.8 times the atoms changed r²SCAN's binding by 0.025 eV (3%) on average, and by up to 0.08 eV (20%) for a charged dopant in GaAs. In 5, a longer line changed it by 0.016 eV (1%) on average. In 29 random cases, two searches from different seeds, one twice as wide and neither with exchanges of atoms, gave main values within 0.05 eV in 25. For a vacancy and an interstitial in SiC they differed by 0.6 and 0.7 eV (19 and 66%). In 6 cases the energy at some charge differed by over 0.1 eV, so the other charges and the levels are less sure. On 67 bindings in 14 semiconductors, r²SCAN in VASP differed by 0.024 eV (2%) on average, and at most by 0.18 eV (43%), for Cu in InP. That leaves out five in which VASP ended in another spin state, and those in which it gave no value. In 58 tests of r²SCAN, PBEsol and RPBE on small cells, these settings gave forces within 0.5% of those at 600 eV with the default cores.", "doubts": ["A charged defect's binding here includes the electrostatic potential of a charged line, which depends on the distance to the other core, and in a real crystal on its screening.", "Some of these results are doubtful; see the notes after them."], "charge": {"at_the_core": -1, "in_the_perfect_crystal": -1}, "binding_energy_eV": {"r²SCAN": 0.52, "HSE06": 0.55, "dielectric-dependent r²SCAN hybrid": 0.53}, "agreement": "All find attraction. They span 0.03 eV, or 6% of their mean size.", "by_charge": {"+3": {"r²SCAN at the core": "4 Ga at 2.42–2.52 Å, 0.0 μB, but not stable while the clean core is neutral, so the core itself may hold these carriers", "r²SCAN in the perfect crystal": "not calculated"}, "+2": {"r²SCAN at the core": "4 Ga at 2.27–2.60 Å, 1.0 μB, but not stable while the clean core is neutral, so the core itself may hold these carriers", "r²SCAN in the perfect crystal": "not calculated"}, "+1": {"r²SCAN at the core": "4 Ga at 2.42–2.53 Å, 0.0 μB", "r²SCAN in the perfect crystal": "leaves holes in a band"}, "0": {"r²SCAN at the core": "4 Ga at 2.42–2.53 Å, 1.0 μB", "r²SCAN in the perfect crystal": "4 Ga at 2.35–2.38 Å, 1.0 μB", "binding_eV": {"r²SCAN": 0.85, "HSE06": 1.07}}, "−1": {"r²SCAN at the core": "4 Ga at 2.42–2.54 Å, 0.0 μB", "r²SCAN in the perfect crystal": "4 Ga at 2.35 Å, 0.0 μB", "binding_eV": {"r²SCAN": 0.52, "HSE06": 0.55}}}, "charge_levels": {"about": "Transitions between the charges that count, in eV above the perfect crystal's valence edge, so with no shallow, hydrogen-like ones. HSE06 has only the charges that r²SCAN makes stable, or nearly so, in or near its gap, at the core or in the crystal. The core's are given only within the window in which the clean core stays neutral, as judged by the clean array's bands and by opening a bond to trap two carriers.", "r²SCAN": {"crystal's_gap": 1.85, "in_the_perfect_crystal": {"0/−1": 0.08}, "window": [0.34, 1.14], "at_the_core": {"+1/0": 0.41, "0/−1": 0.41}, "binding_eV_with_the_Fermi_level_at_the_window's_ends": [0.66, 0.52]}, "HSE06": {"crystal's_gap": 2.23, "in_the_perfect_crystal": {"0/−1": 0.14}, "window": [0.5, 1.59], "at_the_core": {"+1/−1": 0.71}, "binding_eV_with_the_Fermi_level_at_the_window's_ends": [0.98, 0.55]}}, "by_place": {"about": "r²SCAN's binding at each unlike place that it relaxed, with the charge −1 there and in the perfect crystal. ", "columns": ["x from the core's middle (Å)", "y", "the clean site's volume (% over the crystal's)", "nearest atoms", "binding (eV)"], "rows": [[0.0, 2.4, 24.3, "4 Ga at 2.42–2.54 Å", 0.52], [-4.2, 2.8, 4.7, "4 Ga at 2.37–2.46 Å", 0.13], [9.5, -8.2, -0.1, "4 Ga at 2.33–2.36 Å", 0.0, "between the dislocations"], [2.8, 0.0, 2.2, "4 Ga at 2.31–2.45 Å", -0.18], [0.0, -5.7, -7.2, "4 Ga at 2.28–2.30 Å", -0.81]]}, "structures_in_r²SCAN": {"about": "Of the main states. Atoms are given in Å from the guest, with z along the line, and at the core y normal to {001}. The crystal's nearest neighbours are 2.36 Å apart. A Löwdin charge depends on its basis, and suits only a comparison of the two places.", "clean_core": {"period_ang": 3.86, "in_7.71_ang_of_line": {"rings_of_3_4_5_or_7_atoms": {"5": 4, "7": 4}, "atoms_without_their_four_usual_neighbours": {"Ga bonded to 1 Ga and 3 P": 4}}, "shortest_and_longest_bonds_ang": {"Ga–P": [2.27, 2.62], "Ga–Ga": [2.42, 2.42]}, "least_and_greatest_bond_angle_deg": [99, 133]}, "at_the_core": {"ang_from_the_core's_middle": 2.4, "side": "away from the extra half-plane (stretched)", "clean_site's_Voronoi_volume_percent_over_the_crystal's": 24.3, "clean_site's_neighbours": {"Ga": 4}, "electron's_potential_energy_at_the_clean_site_over_the_far_atoms'_eV": -0.1, "nearest_atoms": "4 Ga at 2.42–2.54 Å", "ang_off_its_site": 0.03, "host_atoms_that_moved_over_0.3_bonds": 0, "Lowdin_charge_e": -0.04, "moment_added_to_the_cell_muB": 0.0, "charge_correction_eV": 0.06, "atoms": ["Si 0.00 0.00 0.00", "Ga 0.00 1.48 1.91", "Ga 0.00 1.48 -1.91", "Ga 2.28 -1.11 0.00", "Ga -2.28 -1.11 0.00", "P 0.00 0.04 3.87", "P 0.00 0.04 -3.87", "P 1.96 3.02 1.94", "P 1.96 3.02 -1.94", "P -1.96 3.02 -1.94", "P -1.96 3.02 1.94", "P 2.80 -2.44 1.92", "P 2.80 -2.44 -1.92", "P -2.81 -2.44 -1.92", "P -2.81 -2.44 1.92", "P 4.21 0.36 0.00", "P -4.21 0.36 0.00"]}, "in_the_perfect_crystal": {"nearest_atoms": "4 Ga at 2.35 Å", "ang_off_its_site": 0.0, "host_atoms_that_moved_over_0.3_bonds": 0, "Lowdin_charge_e": -0.08, "moment_added_to_the_cell_muB": 0.0, "charge_correction_eV": 0.06, "atoms": ["Si 0.00 0.00 0.00", "Ga -1.11 0.78 -1.91", "Ga -1.11 0.78 1.91", "Ga 0.00 -2.35 0.00", "Ga 2.21 0.78 0.00", "P -0.01 0.01 3.87", "P -0.01 0.01 -3.87", "P -2.23 -3.17 0.00", "P -3.35 0.01 -1.94", "P 1.11 -3.17 1.93", "P -3.35 0.01 1.94", "P -1.12 3.16 -1.94", "P 1.11 -3.17 -1.93", "P -1.12 3.16 1.94", "P 2.25 3.16 0.00", "P 3.36 0.01 -1.93", "P 3.36 0.01 1.93"]}}, "notes_on_the_results": {"doubts": ["So whatever happens over about 5 Å from a core may owe more to the cell than to a lone dislocation."]}, "run_times": ["r²SCAN relaxation of the host alone in the dipole's cell, with a search for lower electronic states, in our DFT code (560 atoms): 37 s on one H200.", "a search of a defect's sites and shapes, with the learned potential PET-MAD, 2 runs (560 to 576 atoms): 202 to 228 s each on 16 vCPUs (AMD EPYC).", "r²SCAN relaxation of the defect in the dipole's cell, with a search for lower electronic states, in our DFT code, 22 runs (560 atoms): 39 to 141 s each on one H100.", "relaxations with a learned potential, and not DFT, 8 runs (560 to 576 atoms): 3 to 9 s each on one shared H100.", "r²SCAN relaxation of the host after the guest has left, in the dipole's cell, with a search for lower electronic states, in our DFT code, 3 runs (560 atoms): 55 to 60 s each on one H100.", "HSE06 single point of the defect in the dipole's cell, with a search for lower electronic states, in our DFT code, 4 runs (560 atoms): 81 to 93 s each on one H100.", "HSE06 single point of the host alone in the dipole's cell, with a search for lower electronic states, in our DFT code (560 atoms): 84 s on one H200.", "r²SCAN relaxation of carriers that the clean core traps, in the dipole's cell, with a search for lower electronic states, in our DFT code (560 atoms): 41 s on one H200.", "HSE06 single point of carriers that the clean core traps, in the dipole's cell, with a search for lower electronic states, in our DFT code (560 atoms): 81 s on one H100.", "r²SCAN relaxation of carriers that the clean core traps, in the dipole's cell, with a search for lower electronic states, in our DFT code (560 atoms): 63 s on one H100.", "dielectric-dependent r²SCAN hybrid single point of the defect in the dipole's cell, with a search for lower electronic states, in our DFT code (560 atoms): 111 s on one H100.", "dielectric-dependent r²SCAN hybrid single point of the host alone in the dipole's cell, with a search for lower electronic states, in our DFT code (560 atoms): 104 s on one H200.", "r²SCAN relaxation of the host alone in the perfect supercell, with a search for lower electronic states, in our DFT code (576 atoms): 35 s on one H200.", "r²SCAN relaxation of the defect in the perfect supercell, with a search for lower electronic states, in our DFT code, 3 runs (576 atoms): 41 to 90 s each on one H100.", "HSE06 single point of the defect in the perfect supercell, with a search for lower electronic states, in our DFT code, 2 runs (576 atoms): 91 to 128 s each on one H100.", "HSE06 single point of the host alone in the perfect supercell, with a search for lower electronic states, in our DFT code (576 atoms): 79 s on one H200.", "dielectric-dependent r²SCAN hybrid single point of the defect in the perfect supercell, with a search for lower electronic states, in our DFT code (576 atoms): 121 s on one H100.", "dielectric-dependent r²SCAN hybrid single point of the host alone in the perfect supercell, with a search for lower electronic states, in our DFT code (576 atoms): 112 s on one H200."]}